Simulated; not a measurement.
{"formula": "TiCoAs", "space_group": "Pnma", "property": "dilute substitutional solute", "of": {"solute": "Al"}, "method": {"name": "r²SCAN supercell, relaxed in a fixed cell and corrected for its strain", "program": "dft", "known_error": "In pure non-magnetic metals, plain r²SCAN missed 22 measured heats of solution by 0.13 eV on average and up to 0.5, 32 changes of volume by 0.6 Å³ and up to 3.8, with transition metals' the worst, and 18 bindings with a vacancy by 0.07 eV and up to 0.2, and all three heats at saturation were 0.3 to 0.7 eV too high; no compound was checked."}, "notes": ["One atom of Al took the place of one of As or Ti or Co in a supercell of 48 atoms that repeats every 9.3 Å, and the atoms were relaxed in the fixed cell. Each of three unlike sites was calculated.", "The remaining notes are on the crystal's structure and ground state.", "r²SCAN puts the magnetic metals Cr, Fe and Co too low in energy beside many of their compounds, so one that has been made can seem unstable, most of all where that element is among its competing phases."], "structure": {"cell": {"a": 6.2, "b": 3.679, "c": 6.989}, "sites": [["Ti", "4c", 0.0242, 0.25, 0.1846], ["Co", "4c", 0.1362, 0.25, 0.5623], ["As", "4c", 0.2614, 0.25, 0.8803]], "relaxed_in": "r²SCAN", "starting_structure": "a calculated one from the Materials Cloud three-dimensional crystals database, as copied in the data set Massive Atomic Diversity"}, "values": {"replaces": "As", "heat_of_solution_from_its_element_eV": -0.15, "chemical_potential_of_the_replaced_atom_for_that_heat_from_its_element_eV": -1.48, "heat_of_solution_at_saturation_eV": 1.28, "change_of_volume_Å3_per_solute_atom": 2.1}, "ground_state": {"method": "r²SCAN", "program": "dft", "energy_above_hull_meV_per_atom": 95, "magnetic_order": "none"}, "notes_on_the_results": {"notes": ["Its heat of solution on As is −0.15 eV, counted from fcc Al (space group Fm-3m), so dissolving it gives off heat. That is for the growth of the host that favours the solute most, with a chemical potential, counted from the element at 0 K, of −1.48 eV for As, in equilibrium with solid TiCo from the Materials Project. The heat would be 0.66 eV on Ti and 1.44 eV on Co, in the growth that favours each. So those differences needn't be site preferences. The Al prefers the site of As to that of Co by 1.76 eV where the host is grown poorest in As, and the site of Ti to that of As by 0.25 eV where it is poorest in Ti or Co. At saturation the heat on As is 1.28 eV, with chemical potentials, counted from the elements at 0 K, of −0.90 eV for Al and −0.95 eV for As, in equilibrium with solid TiAs from the Materials Project and solid Co₂TiAl from the Materials Project. The higher the heat at saturation, the less dissolves.", "With the Al on As, relaxing moves the nearest atoms: 4 Co by 0.03 Å outwards on average; 5 Ti by 0.01 Å outwards on average. The Al ends 0.06 Å off the site, and as nearest neighbours has 4 Co at 2.32 to 2.40 Å and 5 Ti at 2.62 to 2.65 Å. By the cell's stress and the host's bulk modulus, each atom of Al would swell the crystal by 2.1 Å³, or 16% of a mean atom's volume. The Al itself has next to no moment. The cell has a net moment of 1.61 μB. The host's largest moments, up to 0.29 μB, are on 1 Co at 2.4 Å from the solute's site. The heat is that of this magnetic state, though a real metal may screen such moments, and the functional may overstate them.", "On Ti the Al would change the volume by +0.6 Å³, and has 6 Co at 2.63 to 2.98 Å and 5 As at 2.64 Å. On Co it would change the volume by +6.1 Å³, and has 4 As at 2.43 to 2.48 Å, 2 Co at 2.59 Å and 6 Ti at 2.78 to 2.91 Å.", "No site between the atoms was calculated. Each cell was relaxed again after the Al had been pushed 0.3 Å off its place, so that no symmetry could hold it. That gained no more than 0.02 eV. A lower form may still have been missed. Zero-point motion and the entropy of vibrations are left out.", "The remaining notes are on the crystal's structure and ground state.", "The crystal lies 95 meV per atom above another structure of this formula, one built by analogy with a form of TiCoSb, in space group F-43m."]}, "run_times": {"this_property": ["Choice of a supercell: 2 s on 16 vCPUs (AMD EPYC).", "r²SCAN single point, 9 runs: from 7 s (12 atoms, 864 k-points) to 16 min (48 atoms, 6×6×6 k-mesh, spin-polarised) on 16 vCPUs, summing to 42 min.", "r²SCAN relaxation in a fixed cell, 11 runs (48 atoms, 3×3×3 k-mesh): from 31 s (4 steps) to 4.5 min (spin-polarised, 5 steps) on 16 vCPUs, summing to 18 min.", "Together these used 16 vCPU-hours.", "Its runs, timed or not, include those on the perfect crystal, but not any shared ones behind its elements' energies and its competing phases."]}}